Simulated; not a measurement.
{"formula": "SrO2", "space_group": "C2/c", "property": "Seebeck coefficient against doping and temperature", "of": {"carriers": "holes"}, "method": {"name": "Boltzmann equation at a constant relaxation time, on HSE06's bands with spin–orbit coupling", "program": "The DFT code and BoltzTraP2 26.3.1", "known_error": "In our only tests with gaps over 1 eV in r²SCAN, on three oxides and TiCoSb, whose gaps reach 2.2 eV, it fell short of all 14 measured coefficients, typically by a third. Our tests had bands that were fitted to HSE06's levels at fewer k-points."}, "notes": ["Each mass is that of one parabolic band with as many holes and the same conductivity or Seebeck coefficient.", "The values without an axis are for grains of all orientations side by side. In so low a symmetry the axes are the conductivity's principal ones, which are found anew at each doping and temperature.", "While one sign of carrier conducts, the coefficient depends on how the relaxation time changes with energy, and not on its length. The second set of values has scattering in proportion to the density of states, which in doped crystals missed measurements by more, nearly always falling short, and sometimes had the wrong sign.", "Doping only moves the Fermi level in the static crystal's bands, which is crude at 10²¹ per cm³. Phonon drag and polarons are left out, and whether the crystal can be so doped or so heated isn't calculated.", "The remaining notes are on the crystal's structure and ground state.", "The gap in r²SCAN is typically 20 to 30% too narrow, by our tests."], "caution": "Some of these results are doubtful; see the notes after them.", "values": {"net_doping_per_cm3": [1e+18, 1e+19, 1e+20, 1e+21], "seebeck_coefficient_microvolt_per_K": {"300 K": [768, 570, 375, 198], "600 K": [861, 663, 465, 270], "900 K": [902, 704, 505, 308]}, "seebeck_coefficient_with_scattering_by_density_of_states_microvolt_per_K": {"300 K": [619, 421, 229, 78], "600 K": [764, 565, 368, 184], "900 K": [839, 640, 443, 251]}, "seebeck_coefficient_by_axis_microvolt_per_K": {"best conducting": {"300 K": [767, 569, 375, 195], "600 K": [851, 652, 454, 258], "900 K": [888, 689, 491, 293]}, "second": {"300 K": [749, 551, 357, 220], "600 K": [889, 691, 493, 297], "900 K": [923, 725, 527, 329]}, "third": {"300 K": [790, 592, 397, 186], "600 K": [866, 668, 470, 278], "900 K": [920, 722, 524, 327]}}, "conductivity_over_relaxation_time_1e18_per_ohm_m_s": {"300 K": [0.0084, 0.084, 0.83, 7.4], "600 K": [0.0056, 0.056, 0.56, 5.3], "900 K": [0.0043, 0.043, 0.43, 4.2]}, "conductivity_over_relaxation_time_by_axis_1e18_per_ohm_m_s": {"best conducting": {"300 K": [0.016, 0.16, 1.6, 15], "600 K": [0.01, 0.1, 1.0, 9.8], "900 K": [0.0076, 0.076, 0.76, 7.3]}, "second": {"300 K": [0.0047, 0.047, 0.45, 3.9], "600 K": [0.0035, 0.035, 0.35, 3.4], "900 K": [0.003, 0.03, 0.3, 3.0]}, "third": {"300 K": [0.0043, 0.043, 0.42, 3.7], "600 K": [0.0029, 0.029, 0.29, 2.7], "900 K": [0.0024, 0.024, 0.24, 2.3]}}, "fermi_level_below_the_valence_band_top_eV": {"300 K": [-0.15, -0.09, -0.03, 0.04], "600 K": [-0.39, -0.27, -0.15, -0.02], "900 K": [-0.64, -0.46, -0.28, -0.1]}, "conductivity_mass_in_electron_masses": {"300 K": [3.3, 3.3, 3.4, 3.8], "600 K": [5.0, 5.0, 5.1, 5.3], "900 K": [6.5, 6.5, 6.5, 6.7]}, "seebeck_mass_in_electron_masses": {"300 K": [8.4, 8.4, 8.6, 9.4], "600 K": [8.6, 8.6, 8.6, 8.6], "900 K": [7.9, 7.9, 7.9, 7.8]}, "highest_power_factor_over_relaxation_time_1e10_W_per_m_K2_s": {"300 K": 29, "600 K": 39, "900 K": 40}, "doping_at_that_power_factor_per_cm3": {"300 K": 1e+21, "600 K": 1e+21, "900 K": 1e+21}, "seebeck_coefficient_at_that_power_factor_microvolt_per_K": {"300 K": 198, "600 K": 270, "900 K": 308}, "gap_of_these_bands_eV": 5.09}, "structure": {"cell": {"a": 7.241, "b": 3.811, "c": 7.443, "beta": 118.89}, "sites": [["Sr", "4e", 0, 0.1621, 0.25], ["O", "8f", 0.2347, 0.1639, 0.082]], "relaxed_in": "r²SCAN", "starting_structure": "a calculated one from the Open Quantum Materials Database"}, "ground_state": {"method": "r²SCAN", "program": "dft", "energy_above_hull_meV_per_atom": 6, "magnetic_order": "none"}, "notes_on_the_results": {"notes": ["HSE06's levels were calculated at every k-point. A rough fit to them, from r²SCAN's bands, served only to choose the first of those k-points.", "The bands have a gap of 5.09 eV, against a gap of 3.59 eV in r²SCAN with spin–orbit coupling.", "Within 0.3 eV of their top, the valence bands have maxima at the zone-boundary point k = (1, 0, 0) (one valley), at the zone-boundary point k = (0.5, 0.5, −0.5) (2 valleys, 0.04 eV lower), at a point near k = (0, 0.5, 0.5) (2 valleys, 0.11 eV lower), at a point near k = (0.99, 0.16, −0.99) (2 valleys, 0.16 eV lower) and further off at other points. Here k is in the reciprocal axes of the conventional cell. Valleys with a barrier of under 15 meV between them count as one. Where two bands cross, the interpolation can make the crossing look like a valley.", "The sums count the calculated bands' states within 1.2 eV of the band edges, with BoltzTraP2's limit on the Fermi function's argument (fd._FD_XMAX) set to 60. For the second set, our script finds the mean squared velocity at each energy in bins of 0.005 meV, on up to eight randomly shifted k-meshes.", "BoltzTraP2 interpolated the bands from 591 k-points that symmetry leaves distinct, and misses further points near the edges by about 1 meV. As a check, the sums were repeated with those further points in the interpolation, with other random shifts. That changes the given tables of Seebeck coefficients and conductivities by 1% or less, with a coefficient's size taken as at least 86 μV/K and at most 500.", "The highest power factor is sought among the dopings of 10¹⁷ to 10²¹ per cm³ that give the coefficient the carriers' own sign, and leave the Fermi level within 0.5 eV of the gap. At 300, 600 and 900 K it is still rising at one of those limits.", "The remaining notes are on the crystal's structure and ground state.", "The crystal lies 6 meV per atom above another structure of this formula, one from OQMD in space group C2/c too but with its atoms arranged differently."]}, "run_times": {"this_property": ["r²SCAN+SOC single point with band energies, 5 runs (6 atoms, 108 k-points): from 7 s (bands at 128 k-points) to 10 s (bands at 138 k-points) on 16 vCPUs (AMD EPYC), summing to 43 s.", "r²SCAN+SOC single point with band energies, 2 runs (6 atoms, 108 k-points): 8 s (bands at 21 k-points) and 11 s (bands at 17 k-points) on 4 vCPUs (AMD EPYC).", "Gaussian-process model of a hybrid's correction to the bands, 3 runs: 3 to 4 s each on 4 vCPUs (Intel Xeon), summing to 10 s.", "HSE06+SOC single point with band energies, 2 runs (6 atoms, 64 k-points, light settings): 28 s (bands at 28 k-points) and 32 s (bands at 20 k-points) on 16 vCPUs (AMD EPYC).", "HSE06+SOC single point with band energies, 3 runs (6 atoms, 64 k-points, light settings): from 26 s (bands at 17 k-points) to 16 min (bands at 317 k-points) on 16 vCPUs (Intel Xeon), summing to 29 min.", "BoltzTraP2, band interpolation and Boltzmann transport, 2 runs (6 atoms, 6 bands): 17 s (591 irreducible k-points) and 20 s (631 irreducible k-points) on 4 vCPUs (AMD EPYC).", "BoltzTraP2, band interpolation and search for valleys (6 atoms, 6 bands, 591 irreducible k-points): 7 s on 4 vCPUs (AMD EPYC).", "Together these used 8.4 vCPU-hours."]}}